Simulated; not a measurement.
{"formula": "Li2B10H10", "space_group": "P6_422", "property": "piezoelectric response", "method": {"name": "r²SCAN, from the Berry phases and stresses of strained cells, the Born charges and the vibrations at Γ, at 0 K", "program": "dft", "known_error": "In our tests of r²SCAN on three crystals like wurtzite, d₃₃ was 2 to 20% from the measured one, and a soft crystal's coefficients, or those whose electrons' and atoms' parts largely cancel, can be much further off."}, "notes": ["The H nuclei's zero-point motion is left out, and can change the response greatly where a hydrogen bond is short or a group of atoms turns easily.", "The coefficients are the independent ones of one domain, in Voigt's notation, with x along a and y in the plane of a and b. e is for a held strain, and d for a free crystal. Both change sign in the inverted crystal.", "The remaining notes are on the crystal's structure and ground state.", "The gap in r²SCAN is typically 20 to 30% too narrow, by our tests."], "caution": "Some of these results are doubtful; see the notes after them.", "structure": {"cell": {"a": 7.033, "c": 14.694}, "sites": [["Li", "6f", 0.5, 0, 0.2446], ["B", "6i", 0.3486, 0.6972, 0], ["B", "12k", 0.1215, 0.4902, 0.2517], ["B", "12k", 0.1245, 0.3925, 0.3668], ["H", "6i", 0.2504, 0.5008, 0], ["H", "12k", 0.0886, 0.2711, 0.6033], ["H", "12k", 0.1931, 0.4626, 0.1823]], "relaxed_in": "r²SCAN", "starting_structure": "a measured one, of the deuterated compound, from the Crystallography Open Database"}, "values": {"largest_longitudinal_e_C_per_m2": 0.0, "largest_longitudinal_d_pC_per_N": 0.0, "largest_shear_d_pC_per_N": null, "size_of_hydrostatic_d_pC_per_N": 0.0, "largest_longitudinal_g_mV_m_per_N": 0.0, "largest_thickness_coupling_k2_percent": 0.0, "largest_shear_thickness_coupling_k2_percent": 0.1, "largest_clamped_film_e31f_C_per_m2": 0.03, "largest_harvesting_figure_GPa": 0.02, "e_C_per_m2": {"e14": -0.03}, "d_pC_per_N": null, "elastic_constants_GPa": {"C11": 29.3, "C12": 9.3, "C13": 11.5, "C33": 43.7, "C44": 5.9}}, "ground_state": {"method": "r²SCAN", "program": "dft", "energy_above_hull_meV_per_atom": 63, "magnetic_order": "none"}, "notes_on_the_results": {"notes": ["Strain coefficient, for a free crystal, as calculated but too unsure to count: d₁₄ = −4.8 pC/N.", "Its symmetry allows a shear response alone, and no longitudinal one. Of e₁₄, 0.00 comes from the electrons with the atoms held, and −0.03 from the atoms' shifts.", "A plate's most nearly longitudinal thickness vibration has a coupling k² of under 0.1%, however the plate is cut. A shear thickness vibration's k² is up to 0.1%, with the normal along any direction 42° from c. Its motion is along (x, y, z) = (0.00, 1.00, 0.00) if the normal lies between x and z, with an e of 0.01 C/m² in size and a stiffness at zero field of 7.8 GPa. The static permittivity along that normal is 4.7.", "In a film that its substrate holds in the plane, the transverse coefficient e₃₁,f, which is the charge on its faces for a stretch in the plane, is up to 0.03 C/m² in size, with the film's normal along any direction normal to c. The harvesting figure e₃₁,f²/ε is under 0.1 GPa.", "The strain coefficients d are too unsure to count one by one, since together they would change by more than a quarter with C₁₁, C₂₂, … C₆₆ each 1 GPa stiffer and the vibrations stiffer by their likely error. Most of that change comes from the vibrations, the lowest of which is at 39 cm⁻¹. So stiffened, the largest shear coefficient would be 2.6 pC/N. The crystal isn't polar, so an equal pressure on all sides gives no polarisation.", "No total e here reaches 0.1 C/m², and two programs' values can differ by 0.02 C/m², so e and the figures that follow from it are rough.", "Those oversensitive figures came out as follows: the largest shear coefficient 4.8 pC/N.", "The lowest vibration at Γ, at 39 cm⁻¹, is too near zero to tell whether the crystal would distort."]}, "run_times": {"this_property": ["r²SCAN DFPT Γ-point phonons, permittivity and Born charges with their ground state (66 atoms, 32 k-points): 18 min on 16 vCPUs (AMD EPYC).", "r²SCAN single point with Berry-phase polarisation, 5 runs (66 atoms, 32 k-points): 8 to 14 s each on 16 vCPUs (AMD EPYC), summing to 52 s.", "Together these used 5.0 vCPU-hours."]}}